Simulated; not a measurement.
{"formula": "Sr2Ir2Zn3Ga", "space_group": "Cm", "property": "plasma frequency and Fermi velocity", "method": {"name": "r²SCAN", "program": "The DFT code and BoltzTraP2 26.3.1", "known_error": "In our tests on 28 metals, its plasma frequencies missed the measured ones by 13% in the median and were mostly too high, most of all in the magnets Fe and FeSn, at 1.7 and 2.6 times the measured."}, "notes": ["BoltzTraP2 interpolated the bands from 2461 irreducible k-points. The sums over the Fermi surface are at 300 K, without spin–orbit coupling. The plasma frequency is Drude's, unscreened. All electrons are taken to have one mean free path λ, which isn't calculated. Correlations that make electrons heavier are left out."], "values": {"plasma_frequency_eV": 3.67, "rms_fermi_velocity_1e5_m_per_s": 4.61, "resistivity_times_mean_free_path_1e-16_ohm_m2": 19.0, "lowest_plasma_frequency_eV": 2.36, "highest_plasma_frequency_eV": 4.31, "resistivity_times_mean_free_path_along_best_axis_1e-16_ohm_m2": 14.9, "resistivity_times_mean_free_path_along_worst_axis_1e-16_ohm_m2": 34.5}, "structure": {"cell": {"a": 11.183, "b": 4.155, "c": 7.326, "beta": 90.46}, "sites": [["Sr", "2a", 0, 0, 0], ["Sr", "2a", 0.1105, 0, 0.5042], ["Ir", "2a", 0.2741, 0, 0.9934], ["Ir", "2a", 0.8326, 0, 0.5073], ["Zn", "2a", 0.376, 0, 0.3127], ["Zn", "2a", 0.3883, 0, 0.6875], ["Zn", "2a", 0.735, 0, 0.1929], ["Ga", "2a", 0.7267, 0, 0.8122]], "relaxed_in": "r²SCAN", "starting_structure": "a calculated one from the Open Quantum Materials Database"}, "ground_state": {"method": "r²SCAN", "program": "dft", "energy_above_hull_meV_per_atom": 44, "magnetic_order": "none"}, "notes_on_the_results": {"notes": ["The plasma frequency is 4.31 eV normal to the ab plane, 4.03 along b and 2.36 along a, with a root mean square of 3.67. On their own k-mesh, these sums have 0.52 states per eV and atom at the Fermi level.", "The resistivity times λ is 14.9 × 10⁻¹⁶ Ω m² along b, 16.3 at 3° from the normal to the ab plane and 34.5 at 3° from a, with a harmonic mean of 19.0."]}, "run_times": {"this_property": ["r²SCAN single point with band energies, 8 runs (8 atoms, 288 k-points): from 20 s (bands at 148 k-points) to 35 s (bands at 1,230 k-points) on 16 vCPUs (AMD EPYC), summing to 3.6 min.", "BoltzTraP2, band interpolation and Boltzmann transport, 4 runs (8 atoms): from 5 s (5 bands, 148 irreducible k-points) to 40 s (6 bands, 2,461 irreducible k-points) on 4 vCPUs (AMD EPYC), summing to 59 s.", "Together these used 62 vCPU-minutes."]}}